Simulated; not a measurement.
{"formula": "C4H8BrNO2", "space_group": "P2_12_12_1", "property": "band gap", "method": {"name": "HSE06, without phonons or spin–orbit coupling, but for the values that name the coupling", "program": "dft", "known_error": "In our tests on crystals of molecules or rare-gas atoms, HSE06's gap was 2 to 4.6 eV narrower than our G₀W₀'s and 3.8 narrower than one measured band gap, though 0.3 above one edge of absorption."}, "notes": ["HSE06's band edges were sought on its k-mesh, at points where the ground state's bands lie at or near their edges, and where its own levels pointed to a narrower gap. So a place that symmetry doesn't fix is usually taken from those bands, and is only rough.", "The change that spin–orbit coupling makes to the gap is from HSE06 made self-consistent with it.", "Coordinates of k are in the reciprocal axes of the conventional cell."], "structure": {"cell": {"a": 6.098, "b": 9.309, "c": 10.942}, "sites": [["C", "4a", 0.0913, 0.1541, 0.3819], ["C", "4a", 0.142, 0.8703, 0.7285], ["C", "4a", 0.1841, 0.2339, 0.2721], ["C", "4a", 0.2345, 0.016, 0.7637], ["H", "4a", -0.0127, 0.8558, 0.7773], ["H", "4a", 0.046, 0.4165, 0.9282], ["H", "4a", 0.0825, 0.6723, 0.1028], ["H", "4a", 0.0572, 0.2466, 0.2026], ["H", "4a", 0.0802, 0.7566, 0.5682], ["H", "4a", 0.1839, 0.1735, 0.4657], ["H", "4a", 0.2284, 0.9055, 0.5479], ["H", "4a", 0.2487, 0.3389, 0.2963], ["O", "4a", 0.1164, 0.0012, 0.3518], ["O", "4a", 0.1852, 0.1313, 0.7215], ["N", "4a", 0.0971, 0.8633, 0.596], ["Br", "4a", 0.0984, 0.5328, 0.4885]], "relaxed_in": "r²SCAN+rVV10", "starting_structure": "a measured one from the Crystallography Open Database"}, "values": {"band_gap_eV": 5.87, "gap_type": "direct", "valence_top_at": "near k = (0.43, 0, 0)", "conduction_bottom_at": "near k = (0.43, 0, 0)", "least_direct_gap_eV": 5.87, "band_gap_with_spin_orbit_eV": 5.74, "least_direct_gap_with_spin_orbit_eV": 5.74}, "ground_state": {"method": "r²SCAN+rVV10", "program": "dft", "energy_above_hull_meV_per_atom": 165, "band_gap_eV": 4.88, "magnetic_order": "none"}, "run_times": {"this_property": ["HSE06 single point with band energies, 2 runs (64 atoms): 42 s (8 k-points, bands at 6 k-points) and 78 s (12 k-points, bands at 8 k-points) on 16 vCPUs (Intel Xeon).", "r²SCAN+SOC single point with band energies (64 atoms, 12 k-points, with a search for the band edges over many further k-points): 34 s on 16 vCPUs (Intel Xeon).", "HSE06+SOC single point with band energies (64 atoms, 8 k-points, bands at 1 k-point): 3.2 min on 32 vCPUs (Intel Xeon).", "r²SCAN single point (64 atoms, 16 k-points): 49 s on 4 vCPUs (Intel Xeon).", "r²SCAN single point (64 atoms, 72 k-points): 34 s on 16 vCPUs (Intel Xeon).", "r²SCAN single point with band energies, 3 runs (64 atoms, 16 k-points): from 16 s (bands at 7 k-points) to 37 s (bands at 54 k-points) on 16 vCPUs (Intel Xeon), summing to 75 s.", "Together these used 2.9 vCPU-hours."]}}